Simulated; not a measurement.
{"formula": "Ru4Zn3", "space_group": "I4/mmm", "property": "plasma frequency and Fermi velocity", "method": {"name": "r²SCAN", "program": "The DFT code and BoltzTraP2 26.3.1", "known_error": "In our tests on 28 metals, its plasma frequencies missed the measured ones by 13% in the median and were mostly too high, most of all in the magnets Fe and FeSn, at 1.7 and 2.6 times the measured."}, "notes": ["BoltzTraP2 interpolated the bands from 1300 irreducible k-points. The sums over the Fermi surface are at 300 K, without spin–orbit coupling. The plasma frequency is Drude's, unscreened. All electrons are taken to have one mean free path λ, which isn't calculated. Correlations that make electrons heavier are left out."], "values": {"plasma_frequency_eV": 3.78, "rms_fermi_velocity_1e5_m_per_s": 3.51, "resistivity_times_mean_free_path_1e-16_ohm_m2": 14.4, "lowest_plasma_frequency_eV": 2.27, "highest_plasma_frequency_eV": 4.35, "resistivity_times_mean_free_path_along_best_axis_1e-16_ohm_m2": 11.0, "resistivity_times_mean_free_path_along_worst_axis_1e-16_ohm_m2": 37.3}, "structure": {"cell": {"a": 2.787, "c": 24.422}, "sites": [["Ru", "4e", 0, 0, 0.1423], ["Ru", "4e", 0, 0, 0.4252], ["Zn", "2a", 0, 0, 0], ["Zn", "4e", 0, 0, 0.286]], "relaxed_in": "r²SCAN", "starting_structure": "a calculated one from the Alexandria database"}, "ground_state": {"method": "r²SCAN", "program": "dft", "energy_above_hull_meV_per_atom": 52, "magnetic_order": "none"}, "notes_on_the_results": {"notes": ["The plasma frequency is 4.35 eV in the ab plane and 2.27 along c, with a root mean square of 3.78. On their own k-mesh, these sums have 0.60 states per eV and atom at the Fermi level.", "The resistivity times λ is 11.0 × 10⁻¹⁶ Ω m² in the ab plane and 37.3 along c, with a harmonic mean of 14.4."]}, "run_times": {"this_property": ["r²SCAN single point with band energies, 2 runs (7 atoms, 484 k-points): 17 s (bands at 92 k-points) and 27 s (bands at 210 k-points) on 4 vCPUs (AMD EPYC).", "r²SCAN single point with band energies, 5 runs (7 atoms, 484 k-points): from 8 s (bands at 320 k-points) to 15 s (bands at 1,300 k-points) on 16 vCPUs (AMD EPYC), summing to 56 s.", "BoltzTraP2, band interpolation and Boltzmann transport, 4 runs (7 atoms, 10 bands): from 7 s (92 irreducible k-points) to 15 s (1,300 irreducible k-points) on 4 vCPUs (AMD EPYC), summing to 41 s.", "Together these used 21 vCPU-minutes."]}}